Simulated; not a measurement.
{"formula": "AuAsSe4", "space_group": "P-1", "property": "orbital make-up of the electronic states", "method": {"name": "r²SCAN+rVV10, with Löwdin's projections of the states", "program": "our DFT code", "known_error": "In our tests on 61 crystals, our DFT code and VASP agreed within 0.05 eV on a centre and 1 point on a share nine times in ten, but another choice of orbitals often changes a share by 10 to 60% of itself, and typically moves a centre by 0.1 eV, or by 0.3 for an early metal's d and 0.7 for a metal's p."}, "notes": ["Our DFT code projects the states on free atoms' orbitals, made orthogonal by Löwdin's method, and our own script averages over energy, so counts and shares are approximate.", "A shell's centre is the mean energy of the middle 80% of its filled states, over all its element's atoms, and its marks are the means around their 10% and 90% points. Its count includes its share of the bonds, so a formally empty shell has one too.", "Energies are from the valence-band top, and states are counted down to −12 eV, or −17 for As 4s, As 4p and Se 4p. A shell may have gaps between its marks, so its centre is a mean and needn't be a level. Weight in a distant band can pull a mark far out, and the centre too.", "The shares of the highest filled and the lowest empty state are means over any states that are degenerate with them. Those within 0.3 eV can differ, since a flatter band nearby can outweigh that state.", "The rest of the states lies in shells that aren't named, such as most elements' outer s, or in no orbital, as between the atoms. Most metals' empty p shells aren't projected on, so their neighbours' counts and shares take in part of that weight.", "These states are calculated without spin–orbit coupling, which would split Au 5d and Se 4p."], "caution": "The crystal's structure or ground state is in some doubt; see the notes after the results.", "structure": {"cell": {"a": 6.005, "b": 7.492, "c": 8.035, "alpha": 81.82, "beta": 97.93, "gamma": 81.14}, "sites": [["Au", "1a", 0, 0, 0], ["Au", "1h", 0.5, 0.5, 0.5], ["As", "2i", 0.1887, 0.7168, 0.7387], ["Se", "2i", 0.1407, 0.2502, 0.136], ["Se", "2i", 0.1503, 0.7395, 0.4442], ["Se", "2i", 0.3333, 0.9597, 0.847], ["Se", "2i", 0.4388, 0.4352, 0.8005]], "relaxed_in": "r²SCAN+rVV10", "starting_structure": "a calculated one from the Alexandria database"}, "values": {"filled_shells": {"Au 5d": {"electrons_per_atom": 9.3, "centre_eV": -4.46, "lower_mark_eV": -5.9, "upper_mark_eV": -2.8}, "As 4s": {"electrons_per_atom": 1.5, "centre_eV": -12.4, "lower_mark_eV": -15.4, "upper_mark_eV": -8.3}, "As 4p": {"electrons_per_atom": 2.9, "centre_eV": null, "lower_mark_eV": null, "upper_mark_eV": -2.7}, "Se 4p": {"electrons_per_atom": 4.3, "centre_eV": -2.52, "lower_mark_eV": -6.0, "upper_mark_eV": -0.5}}, "shares_within_0.3_eV_of_the_valence_band_top_percent": {"Se 4p": 91, "Au 5d": 5, "As 4p": 1, "the rest": 3}, "shares_within_0.3_eV_of_the_conduction_band_bottom_percent": {"Se 4p": 70, "Au 5d": 16, "As 4s": 6, "As 4p": 3, "the rest": 6}, "shares_of_the_highest_filled_state_percent": {"Se 4p": 91, "Au 5d": 5, "As 4p": 1, "the rest": 3}, "shares_of_the_lowest_empty_state_percent": {"Se 4p": 68, "As 4s": 13, "Au 5d": 11, "As 4p": 1, "the rest": 7}}, "ground_state": {"method": "r²SCAN+rVV10", "program": "our DFT code", "energy_above_hull_meV_per_atom": 112, "magnetic_order": "none"}, "notes_on_the_results": {"notes": ["Part of As 4p lies far down, among the s bands, which pull its lower mark down to −13.3 eV, and can pull its centre too, which comes out at −5.95 eV, so neither is given as a value.", "The remaining notes are on the crystal's structure and ground state.", "The crystal's relaxation moved far from the starting structure.", "At its size, the gap in r²SCAN+rVV10 is typically 20 to 40% too narrow, by our tests, and can be under half the real one."]}, "run_times": {"this_property": ["Our DFT code, r²SCAN+rVV10 single point with density of states (12 atoms, 80 k-points, 560-point k-mesh for the density of states): 56 s on 16 vCPUs (AMD EPYC)."]}}